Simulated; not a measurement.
{"formula": "RbSrLaBr6", "space_group": "P-31c", "property": "orbital make-up of the electronic states", "method": {"name": "r²SCAN+rVV10, with Löwdin's projections of the states", "program": "our DFT code", "known_error": "In our tests on 61 crystals, our DFT code and VASP agreed within 0.05 eV on a centre and 1 point on a share nine times in ten, but another choice of orbitals often changes a share by 10 to 60% of itself, and typically moves a centre by 0.1 eV, or by 0.3 for an early metal's d and 0.7 for a metal's p."}, "notes": ["Our DFT code projects the states on free atoms' orbitals, made orthogonal by Löwdin's method, and our own script averages over energy, so counts and shares are approximate.", "A shell's centre is the mean energy of the middle 80% of its filled states, over all its element's atoms, and its marks are the means around their 10% and 90% points. Its count includes its share of the bonds, so a formally empty shell has one too.", "Energies are from the valence-band top, and states are counted down to −12 eV, or −17 for Rb 4p, La 5d and Br 4p. A shell may have gaps between its marks, so its centre is a mean and needn't be a level. Weight in a distant band can pull a mark far out, and the centre too.", "The shares of the highest filled and the lowest empty state are means over any states that are degenerate with them. Those within 0.3 eV can differ, since a flatter band nearby can outweigh that state.", "The rest of the states lies in shells that aren't named, such as most elements' outer s, or in no orbital, as between the atoms. Most metals' empty p shells aren't projected on, so their neighbours' counts and shares take in part of that weight.", "The empty d shell of Sr is projected on for the shares, and not for the counts.", "The d shells of Sr and La are wide enough to take in part of the neighbours' states, so their weight in the filled states can be too high.", "The f shell of La is empty in the free atom, so its count is mixed in from other states, and its weight in the filled states depends much on the projection.", "r²SCAN puts the empty f levels of La too low, so their share of the lowest empty states can be too high.", "These states are calculated without spin–orbit coupling, which would split Br 4p and Rb 4p.", "The remaining notes are on the crystal's structure and ground state.", "The gap of a halide in r²SCAN+rVV10 is typically 25 to 35% too narrow, by our tests."], "values": {"filled_shells": {"Rb 4p": {"electrons_per_atom": 6.0, "centre_eV": -8.68, "lower_mark_eV": -8.7, "upper_mark_eV": -8.7}, "La 5d": {"electrons_per_atom": 1.6, "centre_eV": null, "lower_mark_eV": null, "upper_mark_eV": -0.8}, "La 4f": {"electrons_per_atom": 0.2, "centre_eV": -0.49, "lower_mark_eV": -1.0, "upper_mark_eV": -0.1}, "Br 4p": {"electrons_per_atom": 5.6, "centre_eV": -0.82, "lower_mark_eV": -1.6, "upper_mark_eV": -0.2}}, "shares_within_0.3_eV_of_the_valence_band_top_percent": {"Br 4p": 97, "Sr 4d": 1, "La 4f": 1, "La 5d": 1, "the rest": 1}, "shares_within_0.3_eV_of_the_conduction_band_bottom_percent": {"La 4f": 97, "Br 4p": 1, "Sr 4d": 1, "the rest": 1}, "shares_of_the_highest_filled_state_percent": {"Br 4p": 97, "La 4f": 2, "the rest": 1}, "shares_of_the_lowest_empty_state_percent": {"La 4f": 98, "Sr 4d": 1, "the rest": 1}}, "structure": {"cell": {"a": 7.827, "c": 13.761}, "sites": [["Rb", "2b", 0, 0, 0], ["Sr", "2c", "1/3", "2/3", 0.25], ["La", "2d", "2/3", "1/3", 0.25], ["Br", "12i", 0.0088, 0.3749, 0.6282]], "relaxed_in": "r²SCAN+rVV10", "starting_structure": "a calculated one from the Alexandria database"}, "ground_state": {"method": "r²SCAN+rVV10", "program": "our DFT code", "energy_above_hull_meV_per_atom": 79, "magnetic_order": "none"}, "notes_on_the_results": {"notes": ["Part of La 5d lies far down, among the s bands, which pull its lower mark down to −12.5 eV, and can pull its centre too, which comes out at −2.39 eV, so neither is given as a value.", "The highest energy at which Rb 4p holds most of the states is −8.66 eV, and the next band begins 6.80 eV above that."]}, "run_times": {"this_property": ["Our DFT code, r²SCAN+rVV10 single point with density of states, 2 runs (18 atoms, 48 k-points, 256-point k-mesh for the density of states): 23 to 44 s each on 16 vCPUs (Intel Xeon).", "Of these, the runs added for the analysis of the shells (methods run: r²SCAN+rVV10) used 12 vCPU-minutes.", "Of these, the runs added for the analysis of the band edges (methods run: r²SCAN+rVV10) used 6.1 vCPU-minutes.", "A calculation may also rest on runs that weren't added for it."]}}